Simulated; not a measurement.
{"formula": "MgCd2ZnO4", "space_group": "Imma", "property": "point defect", "of": {"defect": "Li on Zn's site"}, "method": {"name": "r²SCAN supercell at one k-point, searched from several starting structures in PBEsol, corrected for its size, and set against HSE06's band edges", "program": "VASP 6.6.1, with our DFT code for the band edges and the permittivity, and pydefect 0.10.1 for the correction", "known_error": "Twenty-four acceptors' levels were 0.26 eV from measured ones on average, and mostly too deep, and localised holes were up to 0.8 eV too deep; formation energies were 0.5 eV off for Schottky and Frenkel pairs, nearly all in halides, and a like calculation of neutral oxygen vacancies was 0.8 eV off."}, "notes": ["Charges from +1 to −1 were calculated, in a supercell of 96 atoms whose images lie 11.0 Å apart. There, at one mean-value k-point, away from Γ, VASP relaxed nine defect structures with PBEsol, and then, with r²SCAN, the best at each charge that the defect held. A relaxation stops, often at its first step in the second functional, once it is predicted to gain under 4 meV more in the first or 8 meV in the second, and that gain is counted. One that runs out of steps may have up to 50 meV left. The size correction (after Kumagai and Oba) uses a static permittivity of 17.7 to 18.5 by axis.", "Only the nearest neighbours are listed, so longer bonds may be left out.", "The remaining notes are on the crystal's structure and ground state.", "The gap of an oxide of Zn, Cd, In or tetravalent Sn in r²SCAN is often half the real one."], "caution": "Some of these results are doubtful; see the notes after them.", "structure": {"cell": {"a": 6.327, "b": 6.345, "c": 8.975}, "sites": [["Mg", "4c", 0.25, 0.25, 0.25], ["Cd", "4a", 0, 0, 0], ["Cd", "4d", 0.25, 0.25, 0.75], ["Zn", "4b", 0, 0, 0.5], ["O", "8h", 0, 0.0206, 0.2577], ["O", "8i", 0.2314, 0.25, 0.4894]], "relaxed_in": "r²SCAN", "starting_structure": "a calculated one from the Alexandria database"}, "values": {"host_band_gap_eV": 1.92, "stable_charges": [0, -1], "further_charges_may_be_stable": true, "transition_levels": [{"charges": "0/-1", "above_valence_band_eV": 0.17, "below_conduction_band_eV": 1.75}], "formation_energy_with_fermi_level_at_valence_band_top_eV": {"+1": 1.48, "0": 1.27, "-1": 1.44}, "formation_energy_with_fermi_level_in_mid_gap_eV": 0.48, "growth_for_these_energies": {"favours_the_defect": "most", "chemical_potentials_from_elements_at_0_K_eV": {"Li": -2.47, "Zn": -2.17}, "in_equilibrium_with": ["the phases into which the crystal would decompose, in its place", "O₂ gas at 1000 K and 1 bar", "solid ZnO from the Materials Project", "solid Li₁₀Zn₄O₉ from the Materials Project"]}, "unpaired_electrons": {"0": 1, "-1": 0}}, "ground_state": {"method": "r²SCAN", "program": "our DFT code", "energy_above_hull_meV_per_atom": 77, "magnetic_order": "none"}, "notes_on_the_results": {"notes": ["Aligned by the mean electrostatic potential, HSE06's valence-band top lies 0.81 eV below r²SCAN's, and its conduction-band bottom 0.15 eV above r²SCAN's, whose gap is 0.96 eV with the supercell's settings. Unless it is said below, a deep level stays put while those edges move, so its depth changes by that edge's shift.", "At the level (0/−1) the hole is localised on and around one O (one with 3 Cd, 1 Li and 2 Mg neighbours), though it is at the point of spreading. Its energy is taken from the orbital that it empties, in the distorted cell with that orbital filled, since r²SCAN would spread it out, and moves with the valence-band top from r²SCAN to HSE06. In our tests holes that spread this far over their neighbours came out 0.2 to 0.3 eV too deep in a cell of the usual size. So this acceptor may really be shallow. It isn't known whether the defect can turn positive, since no starting structure put a second hole into the first one's distortion.", "At a charge of −1, it has 6 O at 2.20 to 2.26 Å, where Zn had 6 O at 2.17 Å. At a charge of 0 the defect has the localised hole. 26% of its orbital is on one O, with 16% on one Cd and 27% in all on three more O, up to 4.3 Å away. The first O's 2 bonds to Mg, of 2.12 Å, lengthen by between 0.01 and 0.04 Å, its bond to Li, of 2.22 Å, lengthens by 0.29 Å, and its 3 bonds to Cd, of 2.26 to 2.32 Å, change by between −0.11 and +0.07 Å.", "At a charge of +1 it or the atoms near it can rearrange, but the best such structure that was found misses being stable by 0.21 eV where it comes nearest: it has 5 O at 1.99 to 2.15 Å, where Zn had 6 O at 2.17 Å (of which 1 O is now 2.54 Å away), and lies 0.3 Å off the site.", "These energies put the crystal 77 meV per atom above its competing phases of other formulas, so it is taken as level with them, which narrows the chemical potentials' range or fixes them.", "The following capture's numbers are only for information, and aren't settled, since the carrier is loosely trapped, and in GaN such a one's emission came out 0.8 eV too low. At a charge of 0 the defect can capture an electron from the conduction-band bottom, which frees 1.75 eV. The atoms then move, by 1.6 amu^½ Å in mass-weighted distance, and give 0.76 eV to phonons, so the emission peaks at 0.99 eV. Of that relaxation, 0.28 eV is the correction for the cell's size, mostly for the ions' polarisation beyond it. The motion and its forces are only those within the cell. By the forces that set off that motion, the phonons' mean energy is 57 meV, and so the Huang–Rhys factor is 13. That makes the band 0.49 eV wide at half its height in the cold, and 0.55 eV at 300 K. The two states' parabolas cross 0.33 eV up, which is the classical barrier to capture without light. Any error in HSE06's gap passes into these energies.", "O₂ is taken as no richer than at 1000 K and 1 bar, and all else is at 0 K. With the Fermi level less than 0.48 eV below the conduction-band bottom its energy is below zero, so it would form until it had pushed the Fermi level back. No growth is in equilibrium with so unstable a crystal. Its own atoms' chemical potentials are on average 0.08 eV higher than those that are used, and one element's may be many times that, which would shift the formation energies, but not the levels."]}, "run_times": {"this_property": ["Our DFT code, r²SCAN single point (16 atoms, 4×4×4 k-mesh): 14 s on 4 vCPUs (Intel Xeon Platinum 8488C).", "Our DFT code, HSE06 single point with band energies, 2 runs (16 atoms, 75 k-points): 45 s (bands at 3 k-points) and 59 s (bands at 1 k-point) on 16 vCPUs (AMD EPYC).", "Our DFT code, r²SCAN single point with band energies (16 atoms, 5×5×5 k-mesh, bands at 4 k-points): 6 s on 16 vCPUs (AMD EPYC).", "Our DFT code, r²SCAN DFPT Γ-point phonons, permittivity and Born charges with their ground state (16 atoms, 5×5×5 k-mesh, 7×7×7 k-mesh for the density and further k-points of its own for the field's response): 96 s on 16 vCPUs (AMD EPYC).", "pydefect, finite-size charge corrections, 12 runs: 1 to 2 s each on 4 vCPUs, summing to 22 s.", "Its runs, timed or not, include those on the perfect crystal, and any on an element, but not those behind its hull of competing phases."]}}